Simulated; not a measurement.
{"formula": "SrLaMg6", "space_group": "Amm2", "property": "plasma frequency and Fermi velocity", "method": {"name": "r²SCAN", "program": "The DFT code and BoltzTraP2 26.3.1", "known_error": "In our tests on 28 metals, its plasma frequencies missed the measured ones by 13% in the median and were mostly too high, most of all in the magnets Fe and FeSn, at 1.7 and 2.6 times the measured."}, "notes": ["BoltzTraP2 interpolated the bands from 1022 irreducible k-points. The sums over the Fermi surface are at 300 K, without spin–orbit coupling. The plasma frequency is Drude's, unscreened. All electrons are taken to have one mean free path λ, which isn't calculated. Correlations that make electrons heavier are left out."], "caution": "The crystal's structure or ground state is in some doubt; see the notes after the results.", "values": {"plasma_frequency_eV": 3.19, "rms_fermi_velocity_1e5_m_per_s": 3.47, "resistivity_times_mean_free_path_1e-16_ohm_m2": 18.3, "lowest_plasma_frequency_eV": 3.08, "highest_plasma_frequency_eV": 3.3, "resistivity_times_mean_free_path_along_best_axis_1e-16_ohm_m2": 17.1, "resistivity_times_mean_free_path_along_worst_axis_1e-16_ohm_m2": 19.4}, "structure": {"cell": {"a": 5.287, "b": 7.283, "c": 11.949}, "sites": [["Sr", "2a", 0, 0, 0], ["La", "2b", 0.5, 0, 0.3079], ["Mg", "2a", 0, 0, 0.4895], ["Mg", "2b", 0.5, 0, 0.8095], ["Mg", "4d", 0, 0.2233, 0.739], ["Mg", "4e", 0.5, 0.2141, 0.571]], "relaxed_in": "r²SCAN", "starting_structure": "a calculated one from the Alexandria database"}, "ground_state": {"method": "r²SCAN", "program": "dft", "energy_above_hull_meV_per_atom": 85, "magnetic_order": "none"}, "notes_on_the_results": {"notes": ["The plasma frequency is 3.30 eV along a, 3.20 along c and 3.08 along b, with a root mean square of 3.19. On their own k-mesh, these sums have 0.93 states per eV and atom at the Fermi level.", "The resistivity times λ is 17.1 × 10⁻¹⁶ Ω m² along a, 18.6 along c and 19.4 along b, with a harmonic mean of 18.3.", "The remaining notes are on the crystal's structure and ground state.", "Learned potentials relaxed some other structures of this formula and put them higher, and DFT didn't calculate them, so one may still be lower."]}, "run_times": {"this_property": ["r²SCAN single point with band energies (8 atoms, 192 k-points, bands at 64 k-points): 29 s on 4 vCPUs (AMD EPYC).", "r²SCAN single point with band energies, 6 runs (8 atoms, 192 k-points): from 13 s (bands at 150 k-points) to 21 s (bands at 1,022 k-points) on 16 vCPUs (AMD EPYC), summing to 93 s.", "BoltzTraP2, band interpolation and Boltzmann transport, 4 runs (8 atoms, 6 bands): from 4 s (64 irreducible k-points) to 9 s (1,022 irreducible k-points) on 4 vCPUs (AMD EPYC), summing to 21 s.", "Together these used 28 vCPU-minutes."]}}